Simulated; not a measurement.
{"formula": "CaEu3V4O12", "space_group": "Pm", "property": "band gap", "method": {"name": "HSE06, without phonons or spin–orbit coupling", "program": "dft", "known_error": "In our tests HSE06 left no gap in two magnets that are measured to have one of about 1 eV or more."}, "notes": ["The calculation keeps the crystal's symmetry, so it could miss a gap that needs orbitals or charges to order, or atoms to pair.", "The remaining notes are on the crystal's structure and ground state.", "r²SCAN can make the volume of a compound of divalent Eu 5% too small. It also binds trivalent Eu too weakly, by about 0.6 eV for each Eu atom beyond its usual error, in our test against measurement.", "r²SCAN+U can choose the wrong magnetic order, or give one to a crystal that really has none."], "caution": "The crystal's structure or ground state is in some doubt; see the notes after the results.", "values": {"band_gap_eV": 0.0, "sizes_of_the_largest_moments_within_atomic_spheres_μB": {"Eu": 6.28, "V": 1.38}}, "structure": {"cell": {"a": 5.399, "b": 7.746, "c": 5.396, "beta": 90.28}, "sites": [["Ca", "1a", -0.0045, 0, -0.0043], ["Eu", "1a", 0.4897, 0, 0.4897], ["Eu", "1b", 0.4973, 0.5, 0.4338], ["Eu", "1b", 0.9887, 0.5, 0.9349], ["V", "2c", 0.4921, 0.2474, 0.9626], ["V", "2c", 0.993, 0.2475, 0.4625], ["O", "1a", 0.5603, 0, 0.954], ["O", "1a", 0.929, 0, 0.4391], ["O", "1b", 0.0559, 0.5, 0.4782], ["O", "1b", 0.4313, 0.5, 0.9682], ["O", "2c", 0.1956, 0.2143, 0.7403], ["O", "2c", 0.283, 0.2213, 0.2449], ["O", "2c", 0.7009, 0.2797, 0.6787], ["O", "2c", 0.7853, 0.2838, 0.1864]], "relaxed_in": "r²SCAN+U (U = 1 eV on V)", "starting_structure": "a guess, made by putting other elements into another crystal's structure, and relaxing or resizing it with learned potentials"}, "ground_state": {"method": "r²SCAN+U", "program": "dft", "energy_above_hull_meV_per_atom": 0, "band_gap_eV": 0.0, "magnetic_order": "ferrimagnetic", "kind_of_order_is_decided_in_this_method": false}, "notes_on_the_results": {"notes": ["It isn't counted as a half-metal in HSE06: the minority spin has a gap of 0.51 eV, but the Fermi level lies at or beyond its upper edge.", "The remaining notes are on the crystal's structure and ground state.", "Its Eu has a moment of about 6 μB, which marks it as trivalent, or nearly so. The real trivalent ion has no moment in its ground state, since its orbital moment, which is left out here, cancels its spin. r²SCAN+U also puts its one empty majority-spin 4f level at or just above the Fermi level, which closes any real gap or makes it far too narrow.", "The magnetic order is undecided, since the lowest states are too close to rank with confidence.", "r²SCAN puts europium's filled 4f states too high, which often closes a gap, and then makes its magnetic order unreliable. In that functional the crystal's electrons nearly fill whole bands, so the real one may well be a semiconductor."]}, "run_times": {"this_property": ["HSE06 single point with band energies, 2 runs (20 atoms, 64 k-points, bands at 5 k-points, spin-polarised): 7.5 to 10 min each on 16 vCPUs (Intel Xeon).", "PBEsol+U single point, 2 runs (20 atoms, 12 k-points, spin-polarised): 66 s to 3.8 min each on 4 vCPUs (Intel Xeon).", "PBEsol+U search for the lowest filling of the orbitals (20 atoms, 12 k-points, spin-polarised, light settings): 11 min on 4 vCPUs (Intel Xeon).", "Together these used 5.8 vCPU-hours."]}}